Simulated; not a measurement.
{"formula": "MgNiP2O7", "space_group": "C2", "property": "altermagnetism and spin splitting", "method": {"name": "r²SCAN+U (U = 2.4 eV on Ni)", "program": "dft", "known_error": "Its classing of a given order agreed with a second analysis for all 137 antiferromagnets in our tests, so it is as sure as the calculated order and structure."}, "notes": ["These values belong to the calculated collinear order, which may well not be the real one, and another order would have others.", "In the calculated order, spins are opposed in all of the Ni–Ni pairs at 4.49 Å and in none at 5.24 Å. The real crystal's pattern can be another.", "The remaining notes are on the crystal's structure and ground state.", "In our tests on oxides of divalent Mn or Ni, the gap in r²SCAN with a U was mostly too narrow, by up to 1.8 eV.", "r²SCAN+U can choose the wrong magnetic order, or give one to a crystal that really has none."], "structure": {"cell": {"a": 6.446, "b": 8.27, "c": 4.492, "beta": 103.3}, "sites": [["Mg", "2a", 0, 0, 0], ["Ni", "2a", 0, 0.3737, 0], ["P", "4c", 0.2197, 0.692, 0.407], ["O", "2b", 0, 0.7093, 0.5], ["O", "4c", 0.12, 0.1867, 0.2854], ["O", "4c", 0.2216, 0.5372, 0.2256], ["O", "4c", 0.2333, 0.8433, 0.2179]], "relaxed_in": "r²SCAN+U (U = 2.4 eV on Ni)", "starting_structure": "a calculated one from the Materials Project"}, "values": {"is_altermagnet": false, "largest_spin_moment_within_a_sphere_μB": 1.74}, "ground_state": {"method": "r²SCAN+U", "program": "dft", "energy_above_hull_meV_per_atom": 7, "magnetic_order": "antiferromagnetic"}, "notes_on_the_results": {"notes": ["It isn't an altermagnet, since a translation takes one spin's atoms to the other's, which makes the two spins' bands the same at every k-point. None of the orders that were searched is one."]}}